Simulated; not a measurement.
{"formula": "LaYO2(O2)", "space_group": "Cm", "property": "Seebeck coefficient against doping and temperature", "of": {"carriers": "holes"}, "method": {"name": "Boltzmann equation at a constant relaxation time, on HSE06's bands with spin–orbit coupling, as our own script fitted them to its levels and r²SCAN's", "program": "The DFT code and BoltzTraP2 26.3.1"}, "notes": ["BoltzTraP2 interpolated the bands from 504 k-points that symmetry leaves distinct, and misses further points near the edges by about 2 meV.", "Each mass is that of one parabolic band with as many holes and the same conductivity or Seebeck coefficient.", "The values without an axis are for grains of all orientations side by side. In so low a symmetry the axes are the conductivity's principal ones, which are found anew at each doping and temperature.", "While one sign of carrier conducts, the coefficient depends on how the relaxation time changes with energy, and not on its length. The second set of values has scattering in proportion to the density of states, which in doped crystals missed measurements by more, nearly always falling short, and sometimes had the wrong sign.", "Doping only moves the Fermi level in the static crystal's bands, which is crude at 10²¹ per cm³. Phonon drag and polarons are left out, and whether the crystal can be so doped or so heated isn't calculated.", "The remaining notes are on the crystal's structure and ground state.", "The gap in r²SCAN is typically 20 to 30% too narrow, by our tests."], "caution": "Some of these results are doubtful; see the notes after them.", "structure": {"cell": {"a": 6.66, "b": 3.981, "c": 6.462, "beta": 98.01}, "sites": [["La", "2a", 0, 0, 0], ["Y", "2a", 0.398, 0, 0.4614], ["O", "2a", 0.0522, 0, 0.387], ["O", "2a", 0.3546, 0, 0.1062], ["O", "2a", 0.624, 0, 0.7869], ["O", "2a", 0.7826, 0, 0.6462]], "relaxed_in": "r²SCAN", "starting_structure": "a calculated one from the Alexandria database"}, "values": {"net_doping_per_cm3": [1e+18, 1e+19, 1e+20, 1e+21], "seebeck_coefficient_microvolt_per_K": {"300 K": [716, 518, 324, 151], "600 K": [809, 611, 413, 220], "900 K": [854, 656, 458, 261]}, "seebeck_coefficient_with_scattering_by_density_of_states_microvolt_per_K": {"300 K": [628, 430, 236, 74], "600 K": [740, 542, 345, 160], "900 K": [805, 607, 410, 218]}, "seebeck_coefficient_by_axis_microvolt_per_K": {"best conducting": {"300 K": [714, 516, 321, 153], "600 K": [808, 610, 412, 219], "900 K": [848, 649, 451, 254]}, "second": {"300 K": [710, 512, 317, 143], "600 K": [811, 613, 415, 227], "900 K": [868, 670, 472, 278]}, "third": {"300 K": [734, 536, 340, 160], "600 K": [809, 611, 412, 214], "900 K": [844, 645, 447, 249]}}, "conductivity_over_relaxation_time_1e18_per_ohm_m_s": {"300 K": [0.013, 0.13, 1.2, 11], "600 K": [0.0083, 0.083, 0.82, 7.6], "900 K": [0.0063, 0.063, 0.63, 5.9]}, "conductivity_over_relaxation_time_by_axis_1e18_per_ohm_m_s": {"best conducting": {"300 K": [0.018, 0.18, 1.7, 15], "600 K": [0.012, 0.12, 1.1, 11], "900 K": [0.0086, 0.086, 0.85, 8.1]}, "second": {"300 K": [0.013, 0.13, 1.3, 11], "600 K": [0.0082, 0.082, 0.81, 7.5], "900 K": [0.0065, 0.065, 0.65, 6.2]}, "third": {"300 K": [0.0072, 0.072, 0.71, 6.7], "600 K": [0.0052, 0.052, 0.51, 4.7], "900 K": [0.0038, 0.038, 0.38, 3.5]}}, "fermi_level_below_the_valence_band_top_eV": {"300 K": [-0.15, -0.09, -0.03, 0.05], "600 K": [-0.37, -0.25, -0.13, 0.0], "900 K": [-0.61, -0.43, -0.25, -0.07]}, "conductivity_mass_in_electron_masses": {"300 K": [2.2, 2.2, 2.3, 2.7], "600 K": [3.4, 3.4, 3.4, 3.7], "900 K": [4.5, 4.5, 4.5, 4.7]}, "seebeck_mass_in_electron_masses": {"300 K": [5.6, 5.6, 5.7, 6.2], "600 K": [5.8, 5.8, 5.8, 5.7], "900 K": [5.4, 5.4, 5.4, 5.4]}, "highest_power_factor_over_relaxation_time_1e10_W_per_m_K2_s": {"300 K": 24, "600 K": 37, "900 K": 41}, "doping_at_that_power_factor_per_cm3": {"300 K": 1e+21, "600 K": 1e+21, "900 K": 1e+21}, "seebeck_coefficient_at_that_power_factor_microvolt_per_K": {"300 K": 153, "600 K": 220, "900 K": 261}, "gap_of_these_bands_eV": 5.5}, "ground_state": {"method": "r²SCAN", "program": "dft", "energy_above_hull_meV_per_atom": 28, "magnetic_order": "none"}, "notes_on_the_results": {"notes": ["The bands are r²SCAN's, corrected by a fit to HSE06's own levels at 89 k-points. Near the edges the fit misses a point that is left out of it by about 17 meV, on average.", "The bands have a gap of 5.50 eV, against a gap of 4.11 eV in r²SCAN with spin–orbit coupling. HSE06 places f bands only roughly, so these results would be unreliable if the narrow f bands of La lay near a band edge, which this calculation doesn't tell.", "Within 0.3 eV of their top, the valence bands have maxima at the zone-boundary point k = (0.5, 0.5, −0.5) (2 valleys), at the zone-boundary point k = (1, 0, −0.5) (one valley, in one spin–orbit branch, 0.03 eV lower), at the zone-boundary point k = (1, 0, −0.5) (one valley, in one spin–orbit branch, 0.05 eV lower), at a point near k = (0.83, 0, −0.47) (2 valleys, in one spin–orbit branch, 0.15 eV lower) and further off at other points. Here k is in the reciprocal axes of the conventional cell. Valleys with a barrier of under 15 meV between them count as one. Where the coupling parts the spins, a valley that is named for a point may lie beside it.", "The highest power factor is sought among the dopings of 10¹⁷ to 10²¹ per cm³ that give the coefficient the carriers' own sign, and leave the Fermi level within 0.5 eV of the gap. At 600 and 900 K it is still rising at one of those limits."], "on_the_method": {"known_error": "In our only tests with gaps over 1 eV in r²SCAN, on three oxides and TiCoSb, whose gaps reach 2.2 eV, it fell short of all 14 measured coefficients, typically by a third."}}, "run_times": {"this_property": ["r²SCAN+SOC single point with band energies, 5 runs (6 atoms, 108 k-points): from 11 s (bands at 155 k-points) to 15 s (bands at 141 k-points) on 16 vCPUs, summing to 62 s.", "r²SCAN+SOC single point with band energies (6 atoms, 108 k-points, bands at 21 k-points): 23 s on 4 vCPUs (AMD EPYC).", "Gaussian-process model of a hybrid's correction to the bands, 4 runs: 3 to 7 s each on 4 vCPUs (Intel Xeon), summing to 20 s.", "HSE06+SOC single point with band energies, 3 runs (6 atoms, 64 k-points, light settings): from 44 s (bands at 28 k-points) to 71 s (bands at 20 k-points) on 16 vCPUs (AMD EPYC), summing to 3.0 min.", "BoltzTraP2, band interpolation and Boltzmann transport (6 atoms, 12 bands, 504 irreducible k-points): 16 s on 4 vCPUs (Intel Xeon).", "BoltzTraP2, band interpolation and search for valleys (6 atoms, 12 bands, 504 irreducible k-points): 7 s on 4 vCPUs (Intel Xeon).", "Together these used 69 vCPU-minutes."]}}